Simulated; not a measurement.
{"series": "XPS lines: Interstitials at interface 1, in a stack of orthorhombic Hf₀.₅Zr₀.₅O₂ between TiN(111) electrodes with 5.6 more O per nm², by the element", "what_changes": "the element. The atom with the hole differs too, as each member says", "about": "These values are gathered from the members' own records, and the series may have further members that aren't given here. A pair of members is compared in the methods that have both. The methods disagree on it if two put it in opposite orders, each by more than any stated margin, and it's otherwise too close to tell if one is within that margin. Signs are counted likewise. A percentage is null where the mean size is within the margin. Agreement between methods doesn't show that they're right.", "quantities": [{"quantity": "the change that the defect makes in an atom's Hf 4f binding energy, in eV", "methods_and_checks": ["XPS binding energies by ΔSCF in VASP 6.6.1, with plane waves to 420 eV and PAW potentials, in the meta-GGA r²SCAN, the meta-GGA LAK and the GGA PBEsol, each self-consistent. A binding energy is the total energy with one core electron taken from one atom, less the ground state's, with the atoms held. The valence electrons relax about the hole. The hole is spherical and has no spin, and the other core electrons are frozen, so there are no multiplets, spin–orbit splittings, satellites or widths. The structures were relaxed beforehand in our DFT code's r²SCAN. The runs have the one k-point (¼, ¼, 0), 0.2 eV of Gaussian smearing and no spin. The electron goes to the Fermi level, so the cell stays neutral. The hole's periodic images are removed by this study's own model of a Gaussian charge between grounded plates, with the oxide's calculated optical permittivity. The metal's electrons screen the hole, partly on its own atom, whose gain is counted in the bands within about 1 eV of the Fermi level. Holes are made only in the metal and within about 5.5 Å of it, since in so small a cell a further one and its images can pull the oxide's conduction band down to the Fermi level. The defect has the lowest form that a search found near its site, from starts that were built by rule or proposed by learned potentials. It's named as it was built, and its bonds show what it became. Only a few of the added and near atoms have a hole. Most near ones were picked for a bond to an added atom or for the largest change of their potential in our DFT code, so they aren't typical. The Fermi level sets its charge. Its own images are removed by that model too, with the static permittivity and a charge that is fitted to the far atoms' levels. Each binding energy is calculated as a difference from the same line in a gas. A shift uses no measured value. Against measurements, this study's HSE06 values (r²SCAN's at metals) were off on average by 0.32 eV (28.4%) in 55 shifts of atoms at interfaces or defects (with the right sign in 50 of the 51 of 0.3 eV or more), 0.33 eV (12.1%) in 16 shifts between layers (with the right sign in 16 of the 16 of 0.3 eV or more) and 0.42 eV (42% of a typical shift of 1 eV) in 38 lines counted from another element's or from a metal's Fermi level. Our marks are 25% with nine right signs in ten for each of the first two groups, and 0.5 eV for the third. By those, the first misses. Without GeO₂'s values, whose miss led us to change Ge's PAW file, the first group was 0.29 eV (26.6%) off, and the first misses. 49 more measured values have no calculated one. A measured peak's assignment to a bonding is itself often inferred, and some were measured on another shell, as Ga's and Ge's 3d. As a test of the frozen core, HSE06's shifts between gas molecules were set against all-electron ΔSCF in PySCF: Hf 4f was, on average over 3 shifts, 0.29 eV (21%) too large. Each value is one atom's, in one small model, and atoms of one bonding differ by a few tenths of an eV in a glass. The core is frozen but for the hole."], "members": [{"member": "interstitial B, 1.6 Å into the orthorhombic Hf₀.₅Zr₀.₅O₂ from the electrode's outer plane at interface 1: Hf160, bonded to the added B, with bonds to five O and one B", "note": "With the defect, O148 lies 1.8 Å from its own site in the clean stack; the added B375 has taken the site of O148; 13 bonds beyond the defect's own atoms have formed or broken, so the changes include a rearrangement of the stack. In r²SCAN, LAK and PBEsol the hole on Hf160 with the defect takes much of an electron from the metal, so its line is a well-screened state's, up to about 1 eV under the poorly screened one. In r²SCAN, LAK and PBEsol the hole on Hf160 in the clean stack takes much of an electron from the metal, so its line is a well-screened state's, up to about 1 eV under the poorly screened one.", "r²SCAN": -1.07, "LAK": -1.09, "PBEsol": -0.94}, {"member": "interstitial C, 1.4 Å outside the electrode's outer plane at interface 1: Hf160, bonded to the added C, with bonds to six O and one C", "note": "With the defect, the added C375 has taken the site of O147, which has moved by 3.6 Å; 10 bonds beyond the defect's own atoms have formed or broken, so the changes include a rearrangement of the stack. In r²SCAN, LAK and PBEsol the hole on Hf160 with the defect takes much of an electron from the metal, so its line is a well-screened state's, up to about 1 eV under the poorly screened one. In r²SCAN, LAK and PBEsol the hole on Hf160 in the clean stack takes much of an electron from the metal, so its line is a well-screened state's, up to about 1 eV under the poorly screened one.", "r²SCAN": -0.82, "LAK": -0.82, "PBEsol": -0.76}, {"member": "interstitial Cl, 1.5 Å into the orthorhombic Hf₀.₅Zr₀.₅O₂ from the electrode's outer plane at interface 1: Hf162, bonded to the added Cl, with bonds to six O and one Cl", "note": "With the defect, O357 lies 2.9 Å from its own site in the clean stack; the added Cl375 has taken the site of O357; 10 bonds beyond the defect's own atoms have formed or broken, so the changes include a rearrangement of the stack. In r²SCAN, LAK and PBEsol the hole on Hf162 with the defect takes much of an electron from the metal, so its line is a well-screened state's, up to about 1 eV under the poorly screened one. In r²SCAN, LAK and PBEsol the hole on Hf162 in the clean stack takes much of an electron from the metal, so its line is a well-screened state's, up to about 1 eV under the poorly screened one.", "r²SCAN": -0.06, "LAK": -0.05, "PBEsol": -0.05}, {"member": "interstitial F, 2.4 Å into the orthorhombic Hf₀.₅Zr₀.₅O₂ from the electrode's outer plane at interface 1: Hf163, bonded to the added F, with bonds to five O and one F", "note": "In r²SCAN, LAK and PBEsol the hole on Hf163 with the defect takes much of an electron from the metal, so its line is a well-screened state's, up to about 1 eV under the poorly screened one. In r²SCAN, LAK and PBEsol the hole on Hf163 in the clean stack takes much of an electron from the metal, so its line is a well-screened state's, up to about 1 eV under the poorly screened one.", "r²SCAN": 0.01, "LAK": 0.01, "PBEsol": -0.01}, {"member": "interstitial H, 2.5 Å into the orthorhombic Hf₀.₅Zr₀.₅O₂ from the electrode's outer plane at interface 1: Hf158, bonded to the added H, with bonds to five O and one H", "note": "In r²SCAN, LAK and PBEsol the hole on Hf158 with the defect takes much of an electron from the metal, so its line is a well-screened state's, up to about 1 eV under the poorly screened one. In r²SCAN, LAK and PBEsol the hole on Hf158 in the clean stack takes much of an electron from the metal, so its line is a well-screened state's, up to about 1 eV under the poorly screened one.", "r²SCAN": -0.16, "LAK": -0.14, "PBEsol": -0.2}, {"member": "interstitial N, 1.5 Å outside the electrode's outer plane at interface 1: Hf159, bonded to the added N, with bonds to six O and one N", "note": "With the defect, the added N375 has taken the site of O146, which has moved by 3.5 Å; 10 bonds beyond the defect's own atoms have formed or broken, so the changes include a rearrangement of the stack. In r²SCAN, LAK and PBEsol the hole on Hf159 with the defect takes much of an electron from the metal, so its line is a well-screened state's, up to about 1 eV under the poorly screened one. In r²SCAN, LAK and PBEsol the hole on Hf159 in the clean stack takes much of an electron from the metal, so its line is a well-screened state's, up to about 1 eV under the poorly screened one.", "r²SCAN": -0.47, "LAK": -0.46, "PBEsol": -0.44}], "agreement": {"margin": 0.1, "all methods": {"on_each_member's_sign": {"agree": 4, "disagree": 0, "too_close_to_tell": 2}, "on_each_pair's_order": {"agree": 13, "disagree": 0, "too_close_to_tell": 2}}, "LAK against r²SCAN": {"on_each_member's_sign": {"agree": 4, "disagree": 0, "too_close_to_tell": 2}, "on_each_pair's_order": {"agree": 13, "disagree": 0, "too_close_to_tell": 2}, "mean_difference": 0.00333, "mean_absolute_difference_as_percent_of_the_mean_size": 2.3, "mean_absolute_difference_in_changes_between_members_as_percent_of_their_mean_size": 3.0}, "PBEsol against r²SCAN": {"on_each_member's_sign": {"agree": 4, "disagree": 0, "too_close_to_tell": 2}, "on_each_pair's_order": {"agree": 13, "disagree": 0, "too_close_to_tell": 2}, "mean_difference": 0.0283, "mean_absolute_difference_as_percent_of_the_mean_size": 11.2, "mean_absolute_difference_in_changes_between_members_as_percent_of_their_mean_size": 13.9}}}, {"quantity": "the change that the defect makes in an atom's O 1s binding energy, in eV", "methods_and_checks": ["XPS binding energies by ΔSCF in VASP 6.6.1, with plane waves to 420 eV and PAW potentials, in the meta-GGA r²SCAN, the meta-GGA LAK and the GGA PBEsol, each self-consistent. A binding energy is the total energy with one core electron taken from one atom, less the ground state's, with the atoms held. The valence electrons relax about the hole. The hole is spherical and has no spin, and the other core electrons are frozen, so there are no multiplets, spin–orbit splittings, satellites or widths. The structures were relaxed beforehand in our DFT code's r²SCAN. The runs have the one k-point (¼, ¼, 0), 0.2 eV of Gaussian smearing and no spin. The electron goes to the Fermi level, so the cell stays neutral. The hole's periodic images are removed by this study's own model of a Gaussian charge between grounded plates, with the oxide's calculated optical permittivity. The metal's electrons screen the hole, partly on its own atom, whose gain is counted in the bands within about 1 eV of the Fermi level. Holes are made only in the metal and within about 5.5 Å of it, since in so small a cell a further one and its images can pull the oxide's conduction band down to the Fermi level. The defect has the lowest form that a search found near its site, from starts that were built by rule or proposed by learned potentials. It's named as it was built, and its bonds show what it became. Only a few of the added and near atoms have a hole. Most near ones were picked for a bond to an added atom or for the largest change of their potential in our DFT code, so they aren't typical. The Fermi level sets its charge. Its own images are removed by that model too, with the static permittivity and a charge that is fitted to the far atoms' levels. Each binding energy is calculated as a difference from the same line in a gas, and put on an absolute scale by the measured O 1s at 539.9 eV in H₂O (as given in Huang, J. Chem. Theory Comput., 20, 7990, 2024). A shift uses no measured value. Against measurements, this study's HSE06 values (r²SCAN's at metals) were off on average by 0.32 eV (28.4%) in 55 shifts of atoms at interfaces or defects (with the right sign in 50 of the 51 of 0.3 eV or more), 0.33 eV (12.1%) in 16 shifts between layers (with the right sign in 16 of the 16 of 0.3 eV or more) and 0.42 eV (42% of a typical shift of 1 eV) in 38 lines counted from another element's or from a metal's Fermi level. Our marks are 25% with nine right signs in ten for each of the first two groups, and 0.5 eV for the third. By those, the first misses. Without GeO₂'s values, whose miss led us to change Ge's PAW file, the first group was 0.29 eV (26.6%) off, and the first misses. 49 more measured values have no calculated one. A measured peak's assignment to a bonding is itself often inferred, and some were measured on another shell, as Ga's and Ge's 3d. Of the shifts in the first two groups, O's 12 were 0.50 eV (32.1%) off. As a test of the frozen core, HSE06's shifts between gas molecules were set against all-electron ΔSCF in PySCF: O 1s was, on average over 15 shifts, 0.02 eV (1%) off. Each value is one atom's, in one small model, and atoms of one bonding differ by a few tenths of an eV in a glass. The core is frozen but for the hole."], "members": [{"member": "interstitial B, 1.6 Å into the orthorhombic Hf₀.₅Zr₀.₅O₂ from the electrode's outer plane at interface 1: O148, bonded to the added B, with bonds to three Hf, one B and one Zr", "note": "With the defect, O148 lies 1.8 Å from its own site in the clean stack; the added B375 has taken the site of O148; 13 bonds beyond the defect's own atoms have formed or broken, so the changes include a rearrangement of the stack. In PBEsol the far atoms' levels show under 40% of the charge of the hole on O148 with the defect, so its line is less sure.", "r²SCAN": 0.49, "LAK": 0.41, "PBEsol": 0.59}, {"member": "interstitial F, 2.4 Å into the orthorhombic Hf₀.₅Zr₀.₅O₂ from the electrode's outer plane at interface 1: O150, 2.2 Å from the defect's centre, with bonds to three Ti and one Hf", "r²SCAN": -0.73, "LAK": -0.75, "PBEsol": -0.66}, {"member": "interstitial H, 2.5 Å into the orthorhombic Hf₀.₅Zr₀.₅O₂ from the electrode's outer plane at interface 1: O147, 2.1 Å from the defect's centre, with bonds to three Ti and one Hf", "r²SCAN": -0.52, "LAK": -0.54, "PBEsol": -0.45}], "agreement": {"margin": 0.1, "all methods": {"on_each_member's_sign": {"agree": 3, "disagree": 0}, "on_each_pair's_order": {"agree": 3, "disagree": 0}}, "LAK against r²SCAN": {"on_each_member's_sign": {"agree": 3, "disagree": 0}, "on_each_pair's_order": {"agree": 3, "disagree": 0}, "mean_difference": -0.04, "mean_absolute_difference_as_percent_of_the_mean_size": 6.9, "mean_absolute_difference_in_changes_between_members_as_percent_of_their_mean_size": 4.9}, "PBEsol against r²SCAN": {"on_each_member's_sign": {"agree": 3, "disagree": 0}, "on_each_pair's_order": {"agree": 3, "disagree": 0}, "mean_difference": 0.08, "mean_absolute_difference_as_percent_of_the_mean_size": 13.8, "mean_absolute_difference_in_changes_between_members_as_percent_of_their_mean_size": 2.5}}}, {"quantity": "the change that the defect makes in an atom's Ti 2p binding energy, in eV", "methods_and_checks": ["XPS binding energies by ΔSCF in VASP 6.6.1, with plane waves to 420 eV and PAW potentials, in the meta-GGA r²SCAN, the meta-GGA LAK and the GGA PBEsol, each self-consistent. A binding energy is the total energy with one core electron taken from one atom, less the ground state's, with the atoms held. The valence electrons relax about the hole. The hole is spherical and has no spin, and the other core electrons are frozen, so there are no multiplets, spin–orbit splittings, satellites or widths. The structures were relaxed beforehand in our DFT code's r²SCAN. The runs have the one k-point (¼, ¼, 0), 0.2 eV of Gaussian smearing and no spin. The electron goes to the Fermi level, so the cell stays neutral. The hole's periodic images are removed by this study's own model of a Gaussian charge between grounded plates, with the oxide's calculated optical permittivity. The metal's electrons screen the hole, partly on its own atom, whose gain is counted in the bands within about 1 eV of the Fermi level. Holes are made only in the metal and within about 5.5 Å of it, since in so small a cell a further one and its images can pull the oxide's conduction band down to the Fermi level. The defect has the lowest form that a search found near its site, from starts that were built by rule or proposed by learned potentials. It's named as it was built, and its bonds show what it became. Only a few of the added and near atoms have a hole. Most near ones were picked for a bond to an added atom or for the largest change of their potential in our DFT code, so they aren't typical. The Fermi level sets its charge. Its own images are removed by that model too, with the static permittivity and a charge that is fitted to the far atoms' levels. Each binding energy is calculated as a difference from the same line in a gas, and put on an absolute scale by the measured Ti 2p₃/₂ at 465.4 eV in TiCl₄ (as given in Kahk, Faraday Discuss., 236, 364, 2022). A shift uses no measured value. Against measurements, this study's HSE06 values (r²SCAN's at metals) were off on average by 0.32 eV (28.4%) in 55 shifts of atoms at interfaces or defects (with the right sign in 50 of the 51 of 0.3 eV or more), 0.33 eV (12.1%) in 16 shifts between layers (with the right sign in 16 of the 16 of 0.3 eV or more) and 0.42 eV (42% of a typical shift of 1 eV) in 38 lines counted from another element's or from a metal's Fermi level. Our marks are 25% with nine right signs in ten for each of the first two groups, and 0.5 eV for the third. By those, the first misses. Without GeO₂'s values, whose miss led us to change Ge's PAW file, the first group was 0.29 eV (26.6%) off, and the first misses. 49 more measured values have no calculated one. A measured peak's assignment to a bonding is itself often inferred, and some were measured on another shell, as Ga's and Ge's 3d. As a test of the frozen core, HSE06's shifts between gas molecules were set against all-electron ΔSCF in PySCF: Ti 2p was, in one shift, 0.29 eV (7%) too large. Each value is one atom's, in one small model, and atoms of one bonding differ by a few tenths of an eV in a glass. The core is frozen but for the hole."], "members": [{"member": "interstitial C, 1.4 Å outside the electrode's outer plane at interface 1: Ti125, bonded to the added C, with bonds to three N, two O and one C", "note": "With the defect, the added C375 has taken the site of O147, which has moved by 3.6 Å; 10 bonds beyond the defect's own atoms have formed or broken, so the changes include a rearrangement of the stack.", "r²SCAN": -0.08, "LAK": -0.06, "PBEsol": -0.12}, {"member": "interstitial Cl, 1.5 Å into the orthorhombic Hf₀.₅Zr₀.₅O₂ from the electrode's outer plane at interface 1: Ti129, bonded to the added Cl, with bonds to three N, two O and one Cl", "note": "With the defect, O357 lies 2.9 Å from its own site in the clean stack; the added Cl375 has taken the site of O357; 10 bonds beyond the defect's own atoms have formed or broken, so the changes include a rearrangement of the stack.", "r²SCAN": -0.33, "LAK": -0.34, "PBEsol": -0.3}, {"member": "interstitial F, 2.4 Å into the orthorhombic Hf₀.₅Zr₀.₅O₂ from the electrode's outer plane at interface 1: Ti132, bonded to the added F, with bonds to three N, two O and one F", "r²SCAN": -0.06, "LAK": -0.06, "PBEsol": -0.07}, {"member": "interstitial N, 1.5 Å outside the electrode's outer plane at interface 1: Ti127, bonded to the added N, with bonds to four N and two O", "note": "With the defect, the added N375 has taken the site of O146, which has moved by 3.5 Å; 10 bonds beyond the defect's own atoms have formed or broken, so the changes include a rearrangement of the stack.", "r²SCAN": 0.0, "LAK": 0.01, "PBEsol": -0.02}, {"member": "interstitial O, 1.2 Å outside the electrode's outer plane at interface 1: Ti127, bonded to the added O, with bonds to three N and three O", "note": "With the defect, O361 lies 2.9 Å from its own site in the clean stack; the added O375 has taken the site of O361; 9 bonds beyond the defect's own atoms have formed or broken, so the changes include a rearrangement of the stack.", "r²SCAN": 0.01, "LAK": 0.02, "PBEsol": 0.01}], "agreement": {"margin": 0.1, "all methods": {"on_each_member's_sign": {"agree": 1, "disagree": 0, "too_close_to_tell": 4}, "on_each_pair's_order": {"agree": 4, "disagree": 0, "too_close_to_tell": 6}}, "LAK against r²SCAN": {"on_each_member's_sign": {"agree": 1, "disagree": 0, "too_close_to_tell": 4}, "on_each_pair's_order": {"agree": 4, "disagree": 0, "too_close_to_tell": 6}, "mean_difference": 0.006, "mean_absolute_difference_as_percent_of_the_mean_size": null, "mean_absolute_difference_in_changes_between_members_as_percent_of_their_mean_size": 9.2}, "PBEsol against r²SCAN": {"on_each_member's_sign": {"agree": 1, "disagree": 0, "too_close_to_tell": 4}, "on_each_pair's_order": {"agree": 4, "disagree": 0, "too_close_to_tell": 6}, "mean_difference": -0.008, "mean_absolute_difference_as_percent_of_the_mean_size": null, "mean_absolute_difference_in_changes_between_members_as_percent_of_their_mean_size": 21.1}}}]}